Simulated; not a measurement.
{"formula": "LiCaP3O9", "space_group": "P-1", "property": "electronic permittivity and Born charges", "method": {"name": "HSE06 perturbation theory, with the ions held, on the structure from r²SCAN", "program": "dft", "known_error": "In our tests of HSE06 on 19 crystals without moments, the electronic permittivity was typically 2% from the measured one, and at worst 35% too low."}, "notes": ["The indices and the reflectance, at normal incidence, hold well below the gap and above the vibrations, and the polarisability is by Clausius and Mossotti's relation. A single permittivity is a mean over directions, and the single index and the reflectance follow from the mean electronic permittivity. The principal indices are listed lowest first, and the birefringence is their spread.", "Tensors have x along a and y in the plane of a and b, and a Born tensor is that of the atom at its site's listed position, with a row for each direction of the field. An element's sites are numbered in the structure's order.", "The structure's stability wasn't tested in HSE06.", "The remaining notes are on the crystal's structure and ground state.", "The gap in r²SCAN is typically 20 to 30% too narrow, by our tests."], "values": {"electronic_permittivity": 2.5, "refractive_index": 1.58, "principal_refractive_indices": [1.567, 1.583, 1.594], "birefringence": 0.027, "reflectance_below_the_gap": 0.051, "electronic_polarisability_Å3_per_formula_unit": 13.2, "electronic_permittivity_tensor": [[2.54, 0.01, 0.01], [0.01, 2.49, 0.03], [0.01, 0.03, 2.48]], "born_charges_e": [{"site": "Li", "mean": 1.2, "tensor": [[1.2, -0.03, -0.01], [-0.04, 1.17, -0.1], [-0.04, -0.08, 1.23]]}, {"site": "Ca", "mean": 2.52, "tensor": [[2.36, 0.07, 0.1], [0.05, 2.71, -0.06], [0.16, -0.1, 2.48]]}, {"site": "P1", "mean": 3.61, "tensor": [[4.27, -0.02, -0.05], [0.07, 3.31, 0.54], [0.16, 0.05, 3.26]]}, {"site": "P2", "mean": 3.42, "tensor": [[3.44, 0.35, 0.11], [0, 3.34, -0.03], [-0.15, 0.6, 3.47]]}, {"site": "P3", "mean": 3.5, "tensor": [[4.05, -0.34, -0.04], [-0.06, 3.24, 0.18], [-0.1, 0.12, 3.2]]}, {"site": "O1", "mean": -1.48, "tensor": [[-1.43, -0.09, 0.17], [-0.07, -1.27, 0.2], [0.13, 0.4, -1.73]]}, {"site": "O2", "mean": -1.81, "tensor": [[-3.49, 0.59, 0.12], [0.49, -0.99, 0.02], [0.08, 0.05, -0.95]]}, {"site": "O3", "mean": -1.53, "tensor": [[-1.39, 0.22, 0.05], [0.16, -2.11, -0.17], [0.03, -0.17, -1.07]]}, {"site": "O4", "mean": -1.73, "tensor": [[-1.79, -0.94, -0.88], [-0.73, -1.68, -0.67], [-0.68, -0.68, -1.71]]}, {"site": "O5", "mean": -1.52, "tensor": [[-1.27, -0.01, -0.01], [0.04, -1.08, -0.11], [-0.01, -0.1, -2.21]]}, {"site": "O6", "mean": -1.45, "tensor": [[-1.25, 0, -0.02], [0.04, -1.71, 0.59], [0.05, 0.29, -1.39]]}, {"site": "O7", "mean": -1.53, "tensor": [[-1.2, 0.05, -0.07], [0.01, -1.83, 0.26], [-0.07, 0.27, -1.56]]}, {"site": "O8", "mean": -1.54, "tensor": [[-1.48, -0.39, -0.16], [-0.42, -1.91, -0.24], [-0.17, -0.19, -1.24]]}, {"site": "O9", "mean": -1.66, "tensor": [[-2.02, 0.53, 0.66], [0.48, -1.19, -0.41], [0.61, -0.46, -1.76]]}]}, "structure": {"cell": {"a": 6.671, "b": 6.943, "c": 7.354, "alpha": 83.59, "beta": 81.11, "gamma": 81.9}, "sites": [["Li", "2i", 0.0332, 0.1662, 0.1743], ["Ca", "2i", 0.4831, 0.776, 0.8577], ["P", "2i", 0.0998, 0.6139, 0.212], ["P", "2i", 0.2821, 0.8443, 0.4482], ["P", "2i", 0.3495, 0.2924, 0.7705], ["O", "2i", 0.1382, 0.7602, 0.0498], ["O", "2i", 0.1376, 0.3628, 0.7031], ["O", "2i", 0.1652, 0.4028, 0.1917], ["O", "2i", 0.1829, 0.6691, 0.39], ["O", "2i", 0.2248, 0.8535, 0.6513], ["O", "2i", 0.2527, 0.022, 0.3174], ["O", "2i", 0.344, 0.1149, 0.9065], ["O", "2i", 0.4382, 0.4532, 0.8353], ["O", "2i", 0.4769, 0.2378, 0.5752]], "relaxed_in": "r²SCAN", "starting_structure": "a measured one from the Crystallography Open Database"}, "ground_state": {"method": "r²SCAN", "program": "dft", "energy_above_hull_meV_per_atom": 0, "magnetic_order": "none"}, "run_times": {"this_property": ["HSE06 single point (28 atoms, 8 k-points): 10 s on 16 vCPUs (AMD EPYC).", "HSE06 DFPT permittivity and Born charges with their ground state (28 atoms, 8 k-points, further k-points of its own for the field's response): 2.0 min on 16 vCPUs (Intel Xeon).", "Together these used 34 vCPU-minutes."]}}